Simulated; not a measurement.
{"formula": "Tl3Zn2MnF9", "space_group": "P-3m1", "property": "magnetic ordering temperature, exchange couplings and magnons", "method": {"name": "r²SCAN+U (U = 1.7 eV on Mn) fit to collinear orders' energies, with a classical Monte Carlo", "program": "The DFT code and UppASD 6.0.2", "known_error": "On oxides and fluorides with a U it was mostly too low, and came within a quarter of the measured ordering temperature for 7 of 9 in our first test but only 1 of 11 in a second, where it gave 0.1 to 2 times the measured one, and it was far too high for a ferromagnetic iodide."}, "notes": ["These values belong to the calculated collinear order, which may well not be the real one, and another order would have others.", "The couplings are from the energies of collinear orders, with the relaxed crystal held. 6 runs were made, in cells of up to 30 atoms. The k-meshes have 24 to 36 points.", "They are fitted to E = −Σ J e·e over pairs of unit vectors, so a positive J favours parallel spins. There are 3 couplings, out to 9.3 Å, which take in those of longer bonds. They have as many terms as there are energies, so nothing tests the fit.", "The model leaves out anisotropy, which can hold a collinear order against a small gain.", "The Curie–Weiss temperature is much rougher than an ordering temperature, and can have the wrong sign where couplings compete.", "A coupling's neighbours are the number of such pairs that an atom of its first site has, on average.", "With the same couplings, quantum spins S would have mean-field and Curie–Weiss temperatures (S + 1)/S times as large as these classical ones.", "With a U the couplings and magnons may still be too strong. Classical spins order too low, which can hide that in the temperature.", "The values leave out spin–orbit coupling.", "The remaining notes are on the crystal's structure and ground state.", "In our tests on five chlorides and bromides, the gap in r²SCAN with a U was up to 1.5 eV too narrow. We have tested no fluoride, whose gap may be several eV too narrow.", "With spin–orbit coupling a gap in r²SCAN+U is usually too narrow, so it needn't be nearer the real one than the gap without.", "r²SCAN+U can choose the wrong magnetic order, or give one to a crystal that really has none."], "caution": "Some of these results are doubtful; see the notes after them.", "structure": {"cell": {"a": 5.883, "c": 7.211}, "sites": [["Tl", "1a", 0, 0, 0], ["Tl", "2d", "1/3", "2/3", 0.3306], ["Zn", "2d", "1/3", "2/3", 0.837], ["Mn", "1b", 0, 0, 0.5], ["F", "3e", 0.5, 0, 0], ["F", "6i", 0.1701, 0.8299, 0.6722]], "relaxed_in": "r²SCAN+U (U = 1.7 eV on Mn)", "starting_structure": "a calculated one from the Alexandria database"}, "values": {"neel_temperature_K": null, "mean_field_temperature_K": null, "curie_weiss_temperature_K": -8.2, "model_keeps_the_order": false, "magnon_bandwidth_meV": null, "mean_spins_with_what_they_induce_μB": {"Mn": 5.0}, "chief_couplings": [{"pair": "Mn–Mn", "distance_Å": 5.88, "neighbours": 6, "spins": "67% opposed", "J_meV": -0.33}, {"pair": "Mn–Mn", "distance_Å": 7.21, "neighbours": 2, "spins": "opposed", "J_meV": -0.03}, {"pair": "Mn–Mn", "distance_Å": 9.31, "neighbours": 12, "spins": "33% opposed", "J_meV": 0.0}]}, "ground_state": {"method": "r²SCAN+U", "program": "dft", "energy_above_hull_meV_per_atom": 0, "magnetic_order": "antiferromagnetic"}, "notes_on_the_results": {"notes": ["All of one atom's couplings add up to: Mn +0.71 meV. In such a sum each counts as positive where it favours this order. In the model, parallel spins lie 1.4 meV per spin above this order, with the structure held.", "Cooled in UppASD, the model ends in a spiral or canted state, 0.16 meV per spin below this order. That gain is 31.4% of the cooled state's energy. In that state the Mn–Mn pairs at 5.88 Å that are parallel in this order have a mean cosine of −0.50, and the Mn–Mn pairs at 5.88 Å that are opposed in this order have a mean cosine of −0.50.", "In a classical Monte Carlo (UppASD) the cooled state orders at 1.6 K, against 4.0 K in mean field. Since that state isn't the collinear order that was calculated, neither of its temperatures is given as a value.", "The remaining notes are on the crystal's structure and ground state.", "The ground state's band edges weren't searched for again with spin–orbit coupling, so its gap with that may be too wide."]}, "run_times": {"this_property": ["r²SCAN+U single point, 4 runs (30 atoms, 24 k-points, spin-polarised): 9 to 24 s each on 16 vCPUs (Intel Xeon), summing to 66 s.", "r²SCAN+U single point, 2 runs (30 atoms, 36 k-points, spin-polarised): 25 to 54 s each on 4 vCPUs (Intel Xeon).", "UppASD, classical Heisenberg Monte Carlo temperature scan with the model's ground state (2 spins and 20 couplings per cell, supercells of some thousands of spins): 21 s on 16 vCPUs (AMD EPYC).", "Together these used 28 vCPU-minutes."]}}